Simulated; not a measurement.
{"material": "NbN on ZnO(000-1)", "family": "contacts to zinc oxide and gallium oxide", "design": {"semiconductor": "ZnO", "face": "(000-1)", "contact": "NbN"}, "name": "NbN on ZnO(000-1)", "semiconductor": "ZnO", "semiconductor_face": "(000-1)", "contact": "NbN", "contact_structure": "rock salt", "contact_space_group": "Fm-3m", "spin": "none, so any magnetic order is left out", "terminating_element": null, "segregated_element": null, "method": "Periodic cells of alternating semiconductor and contact, each with two interfaces and its own orientation of the contact, which takes the strain. The learned potential PET-MAD chose each cell's endings and arrangement. Our DFT code then relaxed all but the semiconductor's middle in r²SCAN (PAW, 480 eV). A barrier joins r²SCAN's Fermi level to the bulk's HSE06 band edges through the electrostatic potential in that middle, with spin–orbit coupling in the valence edge. It is the named face's, and the interface energy is the mean of that face's and the opposite one's. The interface energy is against the bulk semiconductor and a bulk supercell of the strained contact that is free to distort, at the chemical potentials given, which are in the middle of any range that is left free, and against the pure element for any added atoms. That supercell has the area in which the cell was searched, and is at least 8 Å thick. The interface energy with no reservoir has each cell at the potentials that favour it least, of those that the two crystals allow. A relaxation has settled once its forces are under 0.12 eV/Å and the next step promises under 0.03 eV, or once they are under 0.35 eV/Å and two steps have gained under 0.03 eV.", "check_against_measurements": {"summary": "This method failed its comparison with measurements on such contacts. Against published electron barriers of 28 contacts on ZnO and β-Ga₂O₃, it was 0.57 eV off (root mean square), and 0.28 eV too low on average. The difference between two contacts was 0.75 eV off, which is worse than the 0.25 eV of predicting none, as it makes barriers vary with the metal far more than measured ones do. Compounds and interface energies are unchecked. That comparison came before the search was made to favour stoichiometric faces, and a rerun of most of its cases was still worse than predicting none. The calculated gaps of ZnO and β-Ga₂O₃ are only 2.50 and 4.19 eV, against a measured 3.35 (as quoted in Allen's thesis, University of Canterbury, 2008) and 4.88 (as quoted by Mock et al., Physical Review B 96, 245205, 2017), so hole barriers are probably too low. So these values are this method's, and aren't known to be a real contact's.", "properties": {}}, "notes": ["on this polar face the barrier is rough, as the potential's slope in the semiconductor's middle is followed in a straight line to the face", "every interface is clean and at 0 K; the search lets the outer 3 to 4 Å of each crystal mix, which for a reactive metal can take up most or all of the contact, as that may be only 11 Å thick", "the search is short and can miss the lowest arrangement, and the barriers have no image lowering or band bending", "the k-mesh is shifted to leave out the zone's centre, so states at a band's very edge aren't sampled; a negative barrier means that the Fermi level lies in the band, and its size is rough", "VASP supplied the band edges' small steps from the k-mesh to the true extrema, and the spin–orbit shift", "in choosing the cells, any more or less O than a stoichiometric face has was priced at whichever end of the semiconductor's range of chemical potentials favours it least", "the search could add or remove outer atoms, so the element that meets the contact needn't be the one that usually ends this face"], "caution": "Some of these results are doubtful; see the notes after them.", "electron_barrier_eV": 0.21, "hole_barrier_eV": 2.29, "hse06_band_gap_eV": 2.5, "interface_energy_J_per_m2": -0.82, "interface_energy_with_no_reservoir_J_per_m2": 0.47, "values_are": "means over the cells", "cells_without_a_result": 0, "barrier_standard_error_eV": 0.27, "barrier_standard_error_is": "from the 0.27 eV by which such a contact's cells usually scatter", "chemical_potentials_against_the_elements_eV": {"Zn": -1.64, "O": -1.64, "Nb": -1.11, "N": -1.11}, "cells": [{"contact_face": "(111)", "contact_strains_percent": [3.8, 3.8], "area_angstrom2": 27.3, "formula": "N15Nb16O27Zn25", "electron_barrier_eV": 0.21, "hole_barrier_eV": 2.29, "interface_energy_J_per_m2": -0.82, "rough_electron_barrier_at_the_opposite_face_eV": -0.46, "k_mesh": [6, 6, 1], "largest_force_eV_per_angstrom": 0.116, "relaxation_settled": true, "thickest_mixed_layer_angstrom": 0.0, "contact_atoms": 31, "contact_atoms_over_3.6_angstrom_from_the_semiconductors": 18, "structure_from_the_learned_potential": {"lattice_angstrom": [[4.858, 2.805, 0.0], [-4.858, 2.805, 0.0], [-0.016, 0.056, 35.682]], "species": ["Nb", "Nb", "Nb", "N", "N", "N", "Nb", "Nb", "O", "O", "O", "Zn", "O", "Zn", "Zn", "Zn", "O", "O", "Zn", "Zn", "Zn", "O", "O", "O", "Zn", "Zn", "Zn", "O", "O", "O", "Zn", "Zn", "Zn", "O", "O", "O", "Zn", "Zn", "Zn", "O", "O", "O", "Zn", "Zn", "Zn", "O", "O", "O", "Zn", "Zn", "Zn", "O", "O", "O", "Zn", "Zn", "Zn", "O", "O", "O", "Nb", "Nb", "N", "N", "N", "Nb", "Nb", "Nb", "N", "N", "N", "Nb", "Nb", "Nb", "N", "N", "N", "Nb", "Nb", "Nb", "N", "N", "N"], "cartesian_positions_angstrom": [[-1.577, 1.04, -13.466], [-3.157, 3.68, -13.498], [-0.099, 3.723, -13.49], [1.536, 4.688, -12.367], [3.291, 1.953, -12.35], [0.049, 1.797, -12.351], [1.62, 2.811, -11.322], [-1.621, 2.815, -11.292], [-1.681, 0.986, -10.1], [-3.174, 3.788, -10.102], [0.001, 3.681, -10.103], [-4.857, 2.816, -10.507], [4.859, 2.813, -7.579], [3.207, 3.766, -8.094], [0.002, 3.712, -8.097], [1.651, 0.961, -8.094], [-1.617, 2.814, -7.492], [1.62, 2.813, -7.491], [-1.619, 2.808, -5.492], [0.0, 0.004, -5.55], [1.62, 2.808, -5.491], [1.61, 0.934, -4.925], [-1.609, 0.934, -4.925], [0.0, 3.755, -4.925], [1.619, 0.935, -2.929], [-1.619, 0.935, -2.929], [0.0, 3.74, -2.929], [-1.619, 2.805, -2.296], [0.0, 0.0, -2.296], [1.619, 2.805, -2.296], [-1.619, 2.805, -0.316], [0.0, 0.0, -0.316], [1.619, 2.805, -0.316], [1.619, 0.935, 0.316], [-1.619, 0.935, 0.316], [0.0, 3.74, 0.316], [1.619, 0.935, 2.296], [-1.619, 0.935, 2.296], [0.0, 3.74, 2.296], [-1.619, 2.805, 2.929], [0.0, 0.0, 2.929], [1.619, 2.805, 2.929], [-1.621, 2.8, 4.898], [-0.001, -0.006, 4.898], [1.619, 2.8, 4.898], [1.618, 0.931, 5.543], [-1.619, 0.931, 5.541], [-0.001, 3.734, 5.542], [3.241, 3.736, 7.502], [0.003, 3.722, 7.504], [-3.247, 3.729, 7.504], [-1.624, 2.784, 8.163], [1.612, 2.804, 8.164], [0.01, 5.602, 8.162], [-0.37, 5.344, 10.072], [-1.651, 3.231, 10.077], [2.019, 2.597, 10.076], [0.536, 3.41, 11.135], [-1.63, 1.535, 11.132], [-3.776, 3.403, 11.138], [-0.01, 1.84, 12.446], [1.611, 4.654, 12.514], [-0.044, 5.514, 13.55], [-1.686, 2.85, 13.557], [1.673, 2.79, 13.57], [-0.09, 3.632, 14.653], [-1.52, 0.904, 14.671], [1.551, 1.01, 14.685], [-0.008, 1.892, 16.079], [1.617, 4.62, 15.906], [-1.645, 4.676, 16.041], [0.12, 5.543, 17.216], [1.607, 2.907, 17.34], [-1.751, 2.73, 17.264], [-0.178, 3.782, 18.435], [-3.26, 3.763, 18.434], [3.382, 3.736, 18.445], [0.101, 1.988, 19.617], [1.596, 4.624, 19.527], [-1.77, 4.776, 19.655], [-0.008, 5.652, 20.839], [1.596, 2.911, 20.971], [-1.645, 2.82, 20.792]]}, "structure_relaxed_in_r2scan": {"lattice_angstrom": [[4.858, 2.805, 0.0], [-4.858, 2.805, 0.0], [0.038, 0.02, 35.661]], "species": ["Nb", "Nb", "Nb", "N", "N", "N", "Nb", "Nb", "O", "O", "O", "Zn", "O", "Zn", "Zn", "Zn", "O", "O", "Zn", "Zn", "Zn", "O", "O", "O", "Zn", "Zn", "Zn", "O", "O", "O", "Zn", "Zn", "Zn", "O", "O", "O", "Zn", "Zn", "Zn", "O", "O", "O", "Zn", "Zn", "Zn", "O", "O", "O", "Zn", "Zn", "Zn", "O", "O", "O", "Zn", "Zn", "Zn", "O", "O", "O", "Nb", "Nb", "N", "N", "N", "Nb", "Nb", "Nb", "N", "N", "N", "Nb", "Nb", "Nb", "N", "N", "N", "Nb", "Nb", "Nb", "N", "N", "N"], "cartesian_positions_angstrom": [[-1.559, 1.064, -13.48], [-3.167, 3.643, -13.46], [-0.108, 3.721, -13.503], [1.532, 4.66, -12.341], [3.278, 1.959, -12.349], [0.06, 1.792, -12.329], [1.613, 2.797, -11.324], [-1.62, 2.814, -11.316], [-1.689, 0.963, -10.106], [-3.182, 3.787, -10.1], [0.019, 3.673, -10.104], [-4.862, 2.806, -10.59], [4.858, 2.807, -7.578], [3.207, 3.76, -8.12], [0.002, 3.705, -8.115], [1.652, 0.955, -8.112], [-1.617, 2.806, -7.489], [1.621, 2.807, -7.485], [-1.618, 2.805, -5.503], [0.0, 0.0, -5.565], [1.62, 2.806, -5.501], [1.61, 0.929, -4.917], [-1.608, 0.93, -4.916], [0.0, 3.752, -4.916], [1.619, 0.935, -2.929], [-1.619, 0.935, -2.929], [0.0, 3.74, -2.929], [-1.619, 2.805, -2.296], [0.0, 0.0, -2.296], [1.619, 2.805, -2.296], [-1.619, 2.805, -0.316], [0.0, 0.0, -0.316], [1.619, 2.805, -0.316], [1.619, 0.935, 0.316], [-1.619, 0.935, 0.316], [0.0, 3.74, 0.316], [1.619, 0.935, 2.296], [-1.619, 0.935, 2.296], [0.0, 3.74, 2.296], [-1.619, 2.805, 2.929], [0.0, 0.0, 2.929], [1.619, 2.805, 2.929], [-1.622, 2.801, 4.906], [-0.0, -0.003, 4.906], [1.618, 2.803, 4.906], [1.618, 0.934, 5.536], [-1.62, 0.931, 5.536], [-0.003, 3.737, 5.534], [3.24, 3.732, 7.51], [-0.007, 3.731, 7.508], [-3.241, 3.742, 7.511], [-1.627, 2.782, 8.142], [1.604, 2.815, 8.145], [0.016, 5.608, 8.142], [-0.372, 5.331, 10.074], [-1.671, 3.252, 10.076], [2.025, 2.618, 10.085], [0.533, 3.429, 11.106], [-1.656, 1.557, 11.099], [-3.795, 3.415, 11.105], [-0.025, 1.855, 12.465], [1.61, 4.678, 12.499], [-0.028, 5.553, 13.527], [-1.68, 2.857, 13.5], [1.629, 2.832, 13.523], [-0.13, 3.682, 14.657], [-1.553, 0.896, 14.673], [1.606, 1.042, 14.639], [0.041, 1.864, 16.033], [1.592, 4.631, 15.885], [-1.646, 4.688, 16.028], [0.152, 5.495, 17.235], [1.615, 2.897, 17.325], [-1.733, 2.677, 17.198], [-0.17, 3.754, 18.419], [-3.234, 3.76, 18.416], [3.407, 3.763, 18.406], [0.12, 2.021, 19.638], [1.606, 4.626, 19.516], [-1.748, 4.838, 19.583], [0.031, 5.628, 20.822], [1.661, 2.864, 20.949], [-1.657, 2.844, 20.776]]}}], "notes_on_the_results": {"notes": ["at this strain the contact's ideal crystal is unstable, and distorts in the cell as it does in the bulk; the interface energy is rough, since a thin film needn't distort just as that bulk does, and each 0.03 eV an atom between them is worth about 0.3 J/m², or 33% of the interface energy", "at electron barriers under 0.37 eV the Fermi level is inside r²SCAN's own conduction band, whose electrons may hold the barrier up", "a negative interface energy may mean that the two crystals gain by reacting, or may come from where a free chemical potential was put in its range. The barrier is that of the arrangements found, and another search could give a different one", "the search could add or remove atoms at the chemical potentials given, as if from a reservoir, and the interface energy includes what that gained; had the two crystals been their only source, with pure elements left over, the same cells would give 0.47 J/m², or less if those elements reacted in turn"]}, "run_times": ["structure search with the learned potential PET-MAD, 2 runs (83 to 192 atoms): 368 to 1,240 s each on 16 vCPUs (AMD EPYC).", "r²SCAN relaxation in our DFT code (83 atoms): 257 s on 16 vCPUs (Intel Xeon).", "r²SCAN single point in our DFT code (83 atoms): 137 s on 16 vCPUs (AMD EPYC).", "relaxation of the strained bulk contact with the learned potential PET-MAD (2 atoms): 15 s on 4 vCPUs (AMD EPYC).", "relaxations of a shaken bulk supercell with the learned potential PET-MAD (24 atoms): 29 s on 16 vCPUs (AMD EPYC).", "r²SCAN relaxation of a bulk supercell of the contact in our DFT code (24 atoms): 66 s on 16 vCPUs (Intel Xeon).", "r²SCAN single point of a bulk supercell of the contact in our DFT code, 2 runs (24 atoms): 18 to 38 s each on 16 vCPUs (AMD EPYC, Intel Xeon).", "r²SCAN single points of the bulk references in our DFT code (2 atoms): 3 s on 16 vCPUs (AMD EPYC)."]}